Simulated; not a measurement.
{"series": "Ce on Li's site in different crystals", "what_changes": "the host, in order of its band gap", "about": "These values are gathered from the members' own records, and the series may have further members that aren't given here. A pair of members is compared in the methods that have both. The methods disagree on it if two put it in opposite orders, each by more than any stated margin, and it's otherwise too close to tell if one is within that margin. Signs are counted likewise. A percentage is null where the mean size is within the margin. Agreement between methods doesn't show that they're right.", "quantities": [{"quantity": "formation energy from the elements at 0 K, with the Fermi level in mid-gap, in eV", "methods_and_checks": ["The guest comes from its element at 0 K, and any atom that it replaces returns to its own, so no compound limits their chemical potentials. The Fermi level is in the middle of HSE06's gap, and each method has its own lowest charge there. The elements have r²SCAN's structures and magnetic orders in each method, but for weak moments and moves worth under 0.05 eV, and any change that r²SCAN found in a larger supercell is added in each. Unless it's noted otherwise, the r²SCAN and rev-vdW-DF2 values are VASP's, shifted by our DFT code's difference from it on single points in r²SCAN. The HSE06 value comes from the same code and supercells as its levels, with no dispersion forces. The rev-vdW-DF2 value comes from single points in VASP on r²SCAN's structures and spins, at each charge within 0.5 eV of the lowest in r²SCAN. HSE06's and rev-vdW-DF2's formation energies haven't been checked against measurements."], "members": [{"member": "LiNbO3 (R3c)", "note": "HSE06's value rests on elemental Ce, and a hybrid is poorly suited to a metal with partly filled d bands. The shift of VASP's values is 0.26 eV downwards.", "r²SCAN": -4.81, "HSE06": -5.23, "rev-vdW-DF2": -4.33}, {"member": "LiTaO3 (R3c)", "note": "HSE06's value rests on elemental Ce, and a hybrid is poorly suited to a metal with partly filled d bands.", "r²SCAN": -3.94, "HSE06": -4.54, "rev-vdW-DF2": -3.52}], "agreement": {"margin": 0.1, "all methods": {"on_each_member's_sign": {"agree": 2, "disagree": 0}, "on_each_pair's_order": {"agree": 1, "disagree": 0}}, "HSE06 against r²SCAN": {"on_each_member's_sign": {"agree": 2, "disagree": 0}, "on_each_pair's_order": {"agree": 1, "disagree": 0}, "mean_difference": -0.51, "mean_absolute_difference_as_percent_of_the_mean_size": 11.7, "mean_absolute_difference_in_changes_between_members_as_percent_of_their_mean_size": 20.7}, "rev-vdW-DF2 against r²SCAN": {"on_each_member's_sign": {"agree": 2, "disagree": 0}, "on_each_pair's_order": {"agree": 1, "disagree": 0}, "mean_difference": 0.45, "mean_absolute_difference_as_percent_of_the_mean_size": 10.3, "mean_absolute_difference_in_changes_between_members_as_percent_of_their_mean_size": 6.9}}}]}